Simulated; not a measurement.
{"formula": "La2CuSbS5", "space_group": "Ima2", "property": "Bader charges", "method": {"name": "r²SCAN, with Bader's analysis of the density", "program": "our DFT code", "known_error": "In our tests on over 100 crystals, our DFT code's and VASP's mean charges of an element differed by 0.01 e in the median, and by about 0.3 e at most, in perchlorates, where our DFT code's match a calculation with all the electrons."}, "notes": ["Sites are numbered by element in the order of the structure's list, and are given only where an element's atoms differ by 0.05 e or more.", "A Bader charge is not an oxidation state: in a salt it's usually smaller, and in an alloy it also counts how the atoms share the space.", "Our own script averages the atoms' charges, and gives any maximum of the density on a bond between two like atoms of a non-metal or metalloid to those atoms.", "The values leave out spin–orbit coupling.", "The remaining notes are on the crystal's structure and ground state.", "r²SCAN puts Cu's and Ag's filled d levels too high, so such a compound's gap is typically 0.6 to 1.1 eV too narrow, and can close."], "structure": {"cell": {"a": 13.3, "b": 7.602, "c": 7.71}, "sites": [["La", "4a", 0, 0, 0], ["La", "4b", 0.25, 0.137, 0.3873], ["Cu", "4a", 0, 0, 0.5356], ["Sb", "4b", 0.25, 0.6764, 0.2223], ["S", "4b", 0.25, 0.5107, 0.4996], ["S", "8c", 0.1019, 0.6574, 0.8328], ["S", "8c", 0.1044, 0.1814, 0.672]], "relaxed_in": "r²SCAN", "starting_structure": "a calculated one from the Materials Project"}, "values": {"mean_charges_e": {"La": 1.93, "Cu": 0.53, "Sb": 1.21, "S": -1.12}, "charges_of_unlike_sites_e": {"La1": 1.98, "La2": 1.88, "S1": -1.1, "S2": -1.07, "S3": -1.18}, "mean_basin_volumes_Å3": {"La": 20.5, "Cu": 12.8, "Sb": 20.1, "S": 24.2}}, "ground_state": {"method": "r²SCAN", "program": "our DFT code", "energy_above_hull_meV_per_atom": 2, "magnetic_order": "none"}, "run_times": {"this_property": ["Our DFT code, r²SCAN single point with Bader charges (18 atoms, 5×5×5 k-mesh): 38 s on 4 vCPUs (AMD EPYC)."]}}